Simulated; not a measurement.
{"material": "amorphous Zr₅₄Cu₄₆", "family": "amorphous metals", "design": {"base": "Cu", "second": "Zr", "second_percent": 54, "third": null, "third_percent": 0, "fourth": null, "fourth_percent": 0}, "nominal_atomic_percent": {"Cu": 46.0, "Zr": 54.0}, "method": "One cell of this glass, which learned potentials quenched from the melt and DFT then relaxed. One cell's values scatter about the glass's. So fast a quench leaves more disorder than a real glass has, and the composition may really crystallise or unmix. VASP then calculated the cells in r²SCAN at one k-point, without spin. A cell counts as relaxed if no force is over 0.15 eV/Å. For the moduli, our DFT code relaxed the atoms of this cell further, to a tolerance of 0.01 eV/Å, in r²SCAN at one k-point, at VASP's volume and with spin treated as in VASP. Atoms moved by up to 0.27 Å, so the moduli are of a slightly different structure from the other values'. Our DFT code then relaxed the atoms again under each of six strains, at ±1%. A cell gives no moduli if an atom then moves by over 0.15 Å. One k-point is coarse for a metal, so a finer mesh could move the moduli either way. The moduli are Voigt's averages, an upper bound. Neighbours are counted within the mean of their solid-angle shells, and their means are over the atoms. The mean bond length is over all those pairs. The check against measurements used each kind of bond's median instead, and not this mean. The formation energy is from the elements' crystals and molecules, whose runs had their own cutoff and k-meshes, with no correction.", "check_against_measurements": {"summary": "Against measurements on amorphous metals, this method's mean error, and its root-mean-square error in a change, were: density 3% high and 9% (31 cases); Young's modulus 9% low and 17% (58 cases, and 2 with no value). Over amorphous materials of all sorts, they were 1% high and 2% for 50 bond lengths, and 1% high and 13% for 53 coordination numbers. No formation energy or thermal conductivity was compared. Magnetisations were compared almost only for alloys rich in Fe, Co and Ni. The spins start parallel, so a dilute alloy can keep a moment here and really be no ferromagnet, as Co₄₅Y₅₅ did, with 0.12 T. Moduli for which DFT relaxed the atoms under strain, as here, weren't compared with measurements. In those that were, a learned potential proposed how the atoms shift, which relaxes them less fully, and so gives stiffer values. So this record's method is probably further below measured moduli, on average, than that comparison shows.", "properties": {"density": {"bar": "missed, with an error in a change of 9%, against a bar of 5.5% and 80% for predicting no change", "least_change_taken_as_resolved": "10%"}, "Young's modulus": {"bar": "unchecked", "least_change_taken_as_resolved": "22%"}}}, "atoms_in_the_cell": {"Cu": 46, "Zr": 54}, "density_g_per_cm3": 7.293, "youngs_modulus_gpa": 54.256, "mean_coordination": 12.32, "mean_bond_length_angstrom": 2.983, "formation_energy_ev_per_atom": -0.032, "bulk_modulus_gpa": 113.958, "shear_modulus_gpa": 19.095, "failures": [], "structure_from_the_learned_potential": {"cubic_cell_side_angstrom": 12.128, "positions_angstrom": {"Cu": [[10.4, 8.607, 9.501], [1.445, 0.94, 4.997], [2.948, 6.569, 12.042], [11.034, 0.55, 11.532], [5.161, 3.791, 1.51], [2.961, 9.119, 3.56], [9.588, 10.627, 10.725], [2.233, 11.109, 8.719], [5.782, 1.442, 8.535], [7.031, 2.254, 0.408], [2.136, 1.469, 7.511], [6.927, 7.634, 1.062], [12.046, 0.182, 2.941], [0.341, 7.891, 10.785], [7.553, 10.105, 0.16], [9.861, 6.774, 1.551], [2.651, 5.103, 2.144], [9.105, 5.164, 5.591], [10.982, 8.848, 0.284], [11.472, 6.663, 3.649], [1.02, 10.52, 4.758], [7.326, 0.187, 1.42], [0.673, 0.98, 9.513], [11.943, 2.186, 7.125], [9.753, 10.384, 7.804], [0.627, 4.523, 3.555], [4.482, 5.128, 6.528], [8.761, 1.142, 3.747], [5.307, 5.754, 0.026], [6.906, 6.177, 5.935], [7.715, 11.846, 8.851], [2.902, 11.676, 6.296], [10.377, 4.515, 0.492], [0.528, 8.981, 8.409], [6.562, 8.425, 3.493], [8.589, 0.586, 11.389], [9.727, 1.195, 6.385], [0.141, 3.301, 1.539], [3.864, 3.32, 8.193], [8.817, 8.055, 11.598], [8.822, 8.876, 1.932], [1.263, 5.762, 10.436], [0.374, 10.896, 0.925], [7.998, 2.057, 7.946], [11.84, 6.666, 8.402], [7.442, 3.118, 2.637]], "Zr": [[5.689, 1.159, 3.396], [10.399, 6.075, 10.522], [6.078, 12.0, 10.93], [7.079, 5.74, 3.291], [2.423, 2.529, 2.933], [4.266, 1.31, 0.742], [6.531, 4.32, 7.895], [10.145, 0.755, 9.031], [1.912, 6.797, 4.263], [7.163, 0.122, 6.231], [4.688, 4.327, 4.042], [2.714, 3.824, 11.923], [9.743, 2.065, 1.391], [5.458, 7.626, 8.111], [2.568, 11.593, 2.785], [9.963, 4.548, 3.122], [7.628, 3.061, 5.31], [2.135, 3.628, 5.806], [8.906, 6.951, 7.631], [5.598, 3.349, 10.702], [4.767, 7.45, 5.167], [4.405, 7.106, 2.145], [1.181, 3.907, 8.66], [7.634, 9.305, 9.477], [3.35, 1.334, 9.891], [8.587, 3.254, 10.433], [9.881, 11.22, 1.38], [0.167, 11.598, 7.083], [0.15, 10.578, 10.435], [11.356, 8.519, 6.22], [2.482, 9.139, 6.504], [5.19, 8.47, 11.269], [3.253, 10.961, 11.436], [11.684, 3.147, 10.848], [2.719, 8.34, 9.68], [7.66, 10.762, 3.593], [10.229, 11.085, 4.857], [10.012, 3.888, 7.97], [7.272, 6.172, 10.106], [2.049, 8.862, 0.873], [11.778, 9.124, 2.915], [1.321, 1.127, 0.317], [4.941, 10.719, 8.185], [4.554, 1.741, 6.096], [4.12, 5.58, 9.682], [7.503, 9.295, 6.324], [0.33, 6.108, 1.05], [11.724, 5.332, 6.023], [7.82, 5.02, 0.613], [5.202, 10.291, 1.659], [2.275, 6.38, 7.322], [9.149, 7.717, 4.327], [11.318, 2.243, 4.516], [4.932, 10.661, 4.891]]}}, "structure_relaxed_by_dft": {"cubic_cell_side_angstrom": 12.135, "positions_angstrom": {"Cu": [[10.386, 8.589, 9.674], [2.277, 0.623, 5.117], [2.965, 6.538, 12.012], [10.996, 0.606, 11.478], [5.132, 3.756, 1.525], [2.957, 9.146, 3.515], [9.541, 10.683, 10.687], [2.162, 11.082, 8.822], [5.635, 1.288, 8.482], [6.989, 2.256, 0.436], [2.035, 1.655, 7.448], [6.877, 7.664, 1.154], [11.782, 0.049, 2.864], [0.294, 7.903, 10.848], [7.525, 10.01, 0.16], [9.829, 6.709, 1.608], [2.741, 4.96, 2.13], [8.929, 5.21, 5.629], [10.824, 8.832, 0.224], [11.507, 6.546, 3.537], [0.862, 10.671, 4.635], [7.292, 0.103, 1.361], [0.619, 1.057, 9.516], [11.822, 2.339, 7.296], [9.983, 10.28, 7.866], [0.654, 4.393, 3.606], [4.348, 5.292, 6.604], [9.029, 1.088, 3.773], [5.259, 5.631, 12.052], [6.918, 6.507, 5.968], [7.676, 11.8, 8.883], [3.642, 12.076, 7.084], [10.325, 4.453, 0.575], [0.482, 9.049, 8.374], [6.552, 8.474, 3.558], [8.554, 0.623, 11.348], [9.737, 1.291, 6.312], [0.154, 3.236, 1.588], [3.837, 3.29, 8.238], [8.672, 7.893, 11.661], [8.774, 8.837, 1.998], [1.239, 5.787, 10.463], [0.286, 10.844, 0.883], [7.87, 2.042, 7.977], [11.855, 6.691, 8.461], [7.478, 3.231, 2.598]], "Zr": [[5.777, 1.217, 3.329], [10.344, 6.026, 10.558], [6.061, 11.951, 10.993], [7.176, 5.856, 3.331], [2.631, 2.451, 3.078], [4.227, 1.224, 0.703], [6.527, 4.359, 7.636], [10.118, 0.743, 8.925], [1.884, 6.777, 4.13], [7.054, 0.134, 6.25], [4.862, 4.444, 4.143], [2.735, 3.767, 11.838], [9.725, 2.013, 1.379], [5.416, 7.631, 8.135], [2.394, 11.502, 2.583], [9.982, 4.408, 3.233], [7.75, 2.949, 5.244], [2.185, 3.797, 5.811], [9.195, 7.138, 7.565], [5.622, 3.241, 10.58], [4.669, 7.624, 5.113], [4.425, 7.05, 2.095], [1.156, 4.043, 8.621], [7.711, 9.246, 9.517], [3.295, 1.248, 9.861], [8.571, 3.243, 10.432], [9.767, 11.162, 1.302], [0.245, 11.765, 6.992], [0.084, 10.629, 10.429], [11.761, 8.483, 5.998], [2.558, 9.543, 6.452], [5.269, 8.351, 11.21], [3.172, 10.851, 11.598], [11.634, 3.178, 10.803], [2.639, 8.349, 9.722], [7.639, 10.813, 3.679], [10.153, 10.939, 5.025], [9.809, 4.025, 8.003], [7.346, 6.067, 9.859], [1.836, 8.708, 0.909], [11.635, 9.056, 2.828], [1.251, 1.14, 0.369], [5.014, 10.499, 8.51], [4.703, 2.092, 5.972], [4.131, 5.568, 9.592], [7.481, 9.338, 6.381], [0.35, 5.954, 1.017], [11.661, 5.369, 6.004], [7.775, 5.082, 0.513], [5.235, 10.257, 1.742], [2.149, 6.612, 7.201], [9.29, 7.769, 4.382], [11.765, 2.026, 4.603], [4.713, 10.893, 4.828]]}}, "run_times": ["melt and quench on the learned potential PET-MAD-S 1.6, 6 runs (100 atoms): 4,202 to 6,326 s each on 4 vCPUs (AMD EPYC, Intel Xeon).", "tight r²SCAN relaxation in our DFT code, 6 runs (100 atoms): 45 to 145 s each on 16 vCPUs (AMD EPYC, Intel Xeon).", "r²SCAN relaxations in our DFT code at a strain of each sign, 31 runs (100 atoms): 62 to 221 s each on 16 vCPUs (AMD EPYC, Intel Xeon)."]}